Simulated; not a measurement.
{"formula": "ZrMnSi", "space_group": "P-62m", "property": "magnetic ordering temperature, exchange couplings and magnons", "method": {"name": "r²SCAN linear response, with a classical Monte Carlo", "program": "The DFT code and UppASD 6.0.2"}, "notes": ["The spins are turned slightly, with all the electrons free to relax, and the energy is mapped on E = −Σ J e·e over pairs of unit vectors, so a positive J favours parallel spins.", "The model leaves out anisotropy, which can hold a collinear order against a small gain.", "The Curie–Weiss temperature is much rougher than an ordering temperature, and can have the wrong sign where couplings compete.", "A coupling's neighbours are the number of such pairs that an atom of its first site has, on average.", "The remaining notes are on the crystal's structure and ground state.", "r²SCAN can give a metal moments that are too large, or that the real one lacks, and can choose the wrong order.", "r²SCAN's large moments on Mn made several metals' volumes over 5% too large in our tests."], "caution": "Some of these results are doubtful; see the notes after them.", "values": {"curie_temperature_K": null, "mean_field_temperature_K": null, "curie_weiss_temperature_K": 684, "model_keeps_the_order": false, "magnon_bandwidth_meV": null, "mean_spins_with_what_they_induce_μB": {"Mn": 2.67}, "chief_couplings": [{"pair": "Mn–Mn", "distance_Å": 2.81, "neighbours": 2, "J_meV": -10.6}, {"pair": "Mn–Mn", "distance_Å": 3.78, "neighbours": 2, "J_meV": 74.9}, {"pair": "Mn–Mn", "distance_Å": 4.48, "neighbours": 4, "J_meV": 4.1}, {"pair": "Mn–Mn", "distance_Å": 4.71, "neighbours": 4, "J_meV": -14.2}, {"pair": "Mn–Mn", "distance_Å": 5.87, "neighbours": 8, "J_meV": 7.8}, {"pair": "Mn–Mn", "distance_Å": 6.69, "neighbours": 2, "J_meV": -7.9}, {"pair": "Mn–Mn", "distance_Å": 6.69, "neighbours": 4, "J_meV": 1.8}, {"pair": "Mn–Mn", "distance_Å": 7.57, "neighbours": 2, "J_meV": -4.9}]}, "structure": {"cell": {"a": 6.693, "c": 3.783}, "sites": [["Zr", "3f", 0.4141, 0, 0], ["Mn", "3g", 0.7575, 0, 0.5], ["Si", "1a", 0, 0, 0], ["Si", "2d", "1/3", "2/3", 0.5]], "relaxed_in": "r²SCAN", "starting_structure": "a calculated one from the Open Quantum Materials Database"}, "ground_state": {"method": "r²SCAN", "program": "dft", "energy_above_hull_meV_per_atom": 10, "magnetic_order": "ferromagnetic"}, "notes_on_the_results": {"notes": ["In this calculation it is a metal. The moment on Zr (0.46 μB) counts as induced, and not as a spin. Induced moments are by Hirshfeld's partitioning.", "All of one atom's couplings add up to: Mn +177 meV. The model fades them out between 12 and 24 Å, and each sum is of the faded ones, though the chief couplings are given whole.", "Cooled in UppASD, the model ends in a spiral or canted state, 17 meV per spin below this order. That gain is 16.1% of the cooled state's energy. In that state the Mn–Mn pairs at 4.71 Å that are parallel in this order have a mean cosine of −0.50, and the Mn–Mn pairs at 7.69 Å that are parallel in this order have a mean cosine of −0.33.", "In a classical Monte Carlo (UppASD) the cooled state orders at 375 K, against 815 K in mean field. Since that state isn't the collinear order that was calculated, neither of its temperatures is given as a value. Couplings from small turns may not hold so far from the calculated order, so they suggest only that turning some spins would lower it.", "The response is on a k-mesh of 832 points, with a smearing of 0.1 eV.", "A metal's distant couplings converge slowly. In our test on 142 metals of up to 16 atoms, by the force theorem, a k-mesh 1.5 times as fine, with the couplings faded out by 36 Å, changed the mean-field temperature by a median 1%. It changed those stiffnesses and magnon speeds that we would give as values by a median 3%, and one in ten by over 14%, and it reversed the order's stability against small turns in 9 of the metals.", "The remaining notes are on the crystal's structure and ground state.", "The crystal lies 10 meV per atom above another structure of this formula, one from the Materials Project in space group Pnma."]}, "run_times": {"this_property": ["r²SCAN single point (9 atoms, 112 k-points, spin-polarised, light settings): 9 s on 4 vCPUs (AMD EPYC).", "r²SCAN single point with exchange couplings (9 atoms, 832 k-points, spin-polarised): 26 min on 16 vCPUs (Intel Xeon).", "UppASD, classical Heisenberg Monte Carlo temperature scan with the model's ground state (3 spins and 1,773 couplings per cell, supercells of some thousands of spins): 6.7 min on 4 vCPUs (AMD EPYC).", "Together these used 7.5 vCPU-hours."]}}